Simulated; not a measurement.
{"formula": "RbBCl3", "space_group": "Pnnm", "property": "Bader charges", "method": {"name": "r²SCAN+rVV10, with Bader's analysis of the density", "program": "our DFT code", "known_error": "In our tests on over 100 crystals, our DFT code's and VASP's mean charges of an element differed by 0.01 e in the median, and by about 0.3 e at most, in perchlorates, where our DFT code's match a calculation with all the electrons."}, "notes": ["A Bader charge is not an oxidation state: in a salt it's usually smaller, and in an alloy it also counts how the atoms share the space.", "Our own script averages the atoms' charges, and gives any maximum of the density on a bond between two like atoms of a non-metal or metalloid to those atoms.", "The remaining notes are on the crystal's structure and ground state.", "The gap of a halide in r²SCAN+rVV10 is typically 25 to 35% too narrow, by our tests."], "structure": {"cell": {"a": 7.26, "b": 9.838, "c": 6.771}, "sites": [["Rb", "4g", 0.0204, 0.2469, 0], ["B", "4g", 0.4027, 0.5479, 0], ["Cl", "4g", 0.4585, 0.7362, 0], ["Cl", "8h", 0.2443, 0.0118, 0.2743]], "relaxed_in": "r²SCAN+rVV10", "starting_structure": "a calculated one from the Alexandria database"}, "values": {"mean_charges_e": {"Rb": 0.88, "B": 1.35, "Cl": -0.74}, "mean_basin_volumes_Å3": {"Rb": 26.8, "B": 4.4, "Cl": 29.8}}, "ground_state": {"method": "r²SCAN+rVV10", "program": "our DFT code", "energy_above_hull_meV_per_atom": 16, "magnetic_order": "none"}, "run_times": {"this_property": ["Our DFT code, r²SCAN+rVV10 single point with Bader charges (20 atoms, 90 k-points): 17 s on 16 vCPUs (Intel Xeon)."]}}